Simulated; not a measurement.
{"formula": "Nb3Rh2In3", "space_group": "P-62m", "property": "plasma frequency and Fermi velocity", "method": {"name": "r²SCAN", "program": "The DFT code and BoltzTraP2 26.3.1", "known_error": "In our tests on 28 metals, its plasma frequencies missed the measured ones by 13% in the median and were mostly too high, most of all in the magnets Fe and FeSn, at 1.7 and 2.6 times the measured."}, "notes": ["BoltzTraP2 interpolated the bands from 304 irreducible k-points. The sums over the Fermi surface are at 300 K, without spin–orbit coupling. The plasma frequency is Drude's, unscreened. All electrons are taken to have one mean free path λ, which isn't calculated. Correlations that make electrons heavier are left out."], "structure": {"cell": {"a": 7.543, "c": 2.955}, "sites": [["Nb", "3f", 0.4001, 0, 0], ["Rh", "2d", "1/3", "2/3", 0.5], ["In", "3g", 0.7592, 0, 0.5]], "relaxed_in": "r²SCAN", "starting_structure": "a calculated one from the Alexandria database"}, "values": {"plasma_frequency_eV": 3.11, "rms_fermi_velocity_1e5_m_per_s": 4.08, "resistivity_times_mean_free_path_1e-16_ohm_m2": 22.0, "lowest_plasma_frequency_eV": 2.76, "highest_plasma_frequency_eV": 3.72, "resistivity_times_mean_free_path_along_best_axis_1e-16_ohm_m2": 14.5, "resistivity_times_mean_free_path_along_worst_axis_1e-16_ohm_m2": 29.7}, "ground_state": {"method": "r²SCAN", "program": "dft", "energy_above_hull_meV_per_atom": 76, "magnetic_order": "none"}, "notes_on_the_results": {"notes": ["The plasma frequency is 2.76 eV in the ab plane and 3.72 along c, with a root mean square of 3.11. On their own k-mesh, these sums have 0.41 states per eV and atom at the Fermi level.", "The resistivity times λ is 29.7 × 10⁻¹⁶ Ω m² in the ab plane and 14.5 along c, with a harmonic mean of 22.0."]}, "run_times": {"this_property": ["r²SCAN single point with band energies, 2 runs (8 atoms, 351 k-points): 20 s (bands at 63 k-points) and 28 s (bands at 144 k-points) on 4 vCPUs (Intel Xeon).", "r²SCAN single point with band energies, 3 runs (8 atoms, 351 k-points): from 15 s (bands at 304 k-points) to 18 s (bands at 320 k-points) on 16 vCPUs, summing to 48 s.", "BoltzTraP2, band interpolation and Boltzmann transport, 3 runs (8 atoms, 7 bands): from 3 s (63 irreducible k-points) to 5 s (304 irreducible k-points) on 4 vCPUs (AMD EPYC), summing to 11 s.", "Together these used 17 vCPU-minutes."]}}